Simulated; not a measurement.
{"formula": "Ba3InSe4Cl", "space_group": "I4/mcm", "property": "phonon spectrum", "method": {"name": "harmonic phonons by finite displacements in r²SCAN+rVV10", "program": "Our DFT code for the forces and phonopy 4.13 for the interpolation, with our own scripts for the force constants and sums", "known_error": "In our tests of r²SCAN, 11 of 136 crystals with a measured structure had an imaginary mode, and in 7 crystals whose lowest mode was at 20i to 73i cm⁻¹, VASP's lay within 9 cm⁻¹ of it."}, "notes": ["The force constants are from frozen waves at 4 distinct wavevectors, on a superlattice that is at least 17 Å across.", "The LO–TO splitting is from Born charges and ε∞ found by perturbation theory in our DFT code with r²SCAN.", "The optical frequencies at Γ are without the shift of the longitudinal modes.", "The zone's boundary is listed only where a wave doubles the cell.", "The dispersion's lines are in the reciprocal axes of the conventional cell, and run from Γ up to the wave that doubles the primitive cell. A point with * is interpolated, which is least sure for the lowest branches, and can make a real mode imaginary. At ζ = 0 the longitudinal modes have their shift for that direction.", "A negative frequency is an imaginary one.", "Wavevectors q are in the reciprocal axes of the conventional cell.", "The remaining notes are on the crystal's structure and ground state.", "The gap in r²SCAN+rVV10 is typically 20 to 30% too narrow, by our tests."], "caution": "Some of these results are doubtful; see the notes after them.", "structure": {"cell": {"a": 8.527, "c": 15.142}, "sites": [["Ba", "4a", 0, 0, 0.25], ["Ba", "8h", 0.1527, 0.6527, 0], ["In", "4b", 0, 0.5, 0.25], ["Se", "16l", 0.1627, 0.6627, 0.3575], ["Cl", "4c", 0, 0, 0]], "relaxed_in": "r²SCAN+rVV10", "starting_structure": "a measured one from the Crystallography Open Database"}, "values": {"has_imaginary_modes": true, "most_imaginary_frequency_cm-1": -30, "most_imaginary_at": "q = (0, 0, 1)", "highest_frequency_cm-1": 263, "optical_frequencies_at_gamma_cm-1": [19, 40, 47, 47, 51, 58, 58, 60, 60, 61, 62, 62, 62, 73, 74, 76, 76, 77, 78, 85, 85, 87, 87, 92, 95, 95, 96, 97, 98, 106, 113, 113, 114, 118, 121, 121, 121, 136, 143, 149, 149, 157, 157, 219, 221, 224, 224, 231, 231, 243, 243], "highest_longitudinal_frequency_at_gamma_cm-1": 263, "frequencies_at_zone_boundary_cm-1": {"q = (0, 0, 1)": [-30, 39, 39, 45, 45, 51, 52, 56, 61, 61, 68, 68, 68, 70, 70, 71, 71, 71, 73, 74, 74, 74, 77, 77, 85, 92, 92, 93, 97, 98, 99, 101, 105, 107, 107, 107, 117, 126, 127, 129, 129, 142, 149, 149, 157, 157, 222, 222, 225, 225, 235, 235, 240, 261], "q = (1/2, 1/2, 0)": [-6, 26, 37, 46, 49, 50, 53, 55, 59, 60, 62, 62, 64, 65, 68, 68, 68, 70, 71, 75, 76, 80, 83, 85, 87, 90, 93, 93, 95, 100, 100, 103, 103, 105, 107, 113, 120, 121, 124, 126, 131, 136, 153, 153, 157, 167, 221, 223, 224, 225, 231, 235, 241, 252], "q = (1/2, 0, 1/2)": [25, 25, 36, 36, 44, 44, 59, 59, 61, 61, 62, 62, 65, 65, 69, 69, 70, 70, 76, 76, 77, 77, 82, 82, 84, 84, 89, 89, 95, 95, 104, 104, 104, 104, 108, 108, 123, 123, 130, 130, 134, 134, 154, 154, 158, 158, 221, 221, 224, 224, 237, 237, 247, 247]}, "dispersion_cm-1": {"(ζ, 0, 0)": {"ζ = 0": [0, 0, 0, 19, 40, 47, 47, 51, 58, 58, 59, 60, 61, 62, 62, 65, 73, 74, 76, 76, 77, 78, 85, 85, 87, 92, 95, 95, 96, 97, 98, 106, 109, 113, 114, 118, 121, 121, 121, 121, 136, 143, 149, 155, 157, 168, 219, 221, 225, 225, 231, 243, 243, 248], "ζ = 1/2*": [-14, 36, 37, 38, 41, 52, 55, 57, 60, 61, 62, 63, 65, 65, 67, 68, 72, 74, 74, 74, 78, 78, 79, 80, 85, 88, 88, 90, 94, 96, 101, 104, 106, 107, 108, 111, 122, 122, 123, 131, 134, 137, 153, 154, 156, 161, 220, 222, 224, 225, 234, 241, 241, 250], "ζ = 1": [-30, 39, 39, 45, 45, 51, 52, 56, 61, 61, 68, 68, 68, 70, 70, 71, 71, 71, 73, 74, 74, 74, 77, 77, 85, 92, 92, 93, 97, 98, 99, 101, 105, 107, 107, 107, 117, 126, 127, 129, 129, 142, 149, 149, 157, 157, 222, 222, 225, 225, 235, 235, 240, 261]}, "(ζ, ζ, 0)": {"ζ = 0": [0, 0, 0, 19, 40, 47, 47, 51, 58, 58, 59, 60, 61, 62, 62, 65, 73, 74, 76, 76, 77, 78, 85, 85, 87, 92, 95, 95, 96, 97, 98, 106, 109, 113, 114, 118, 121, 121, 121, 121, 136, 143, 149, 155, 157, 168, 219, 221, 225, 225, 231, 243, 243, 248], "ζ = 1/4*": [11, 23, 31, 35, 41, 44, 55, 56, 59, 61, 62, 62, 62, 64, 67, 68, 68, 69, 76, 77, 79, 79, 80, 81, 85, 89, 90, 92, 92, 94, 99, 104, 109, 113, 113, 117, 122, 122, 123, 128, 129, 138, 151, 155, 156, 168, 220, 222, 224, 225, 231, 239, 242, 251], "ζ = 1/2": [-6, 26, 37, 46, 49, 50, 53, 55, 59, 60, 62, 62, 64, 65, 68, 68, 68, 70, 71, 75, 76, 80, 83, 85, 87, 90, 93, 93, 95, 100, 100, 103, 103, 105, 107, 113, 120, 121, 124, 126, 131, 136, 153, 153, 157, 167, 221, 223, 224, 225, 231, 235, 241, 252]}, "(0, 0, ζ)": {"ζ = 0": [0, 0, 0, 37, 40, 47, 47, 51, 58, 58, 59, 59, 61, 62, 62, 62, 73, 74, 76, 76, 77, 78, 85, 85, 87, 87, 95, 95, 96, 97, 98, 106, 113, 113, 114, 118, 119, 121, 121, 121, 143, 149, 149, 151, 157, 157, 219, 221, 225, 225, 231, 231, 243, 263], "ζ = 1/2*": [12, 24, 24, 38, 47, 48, 48, 51, 57, 60, 60, 62, 62, 64, 64, 67, 73, 75, 75, 76, 81, 81, 84, 84, 85, 87, 94, 94, 94, 97, 97, 102, 109, 109, 111, 115, 117, 123, 126, 126, 136, 146, 150, 150, 157, 157, 222, 223, 223, 223, 233, 233, 242, 262], "ζ = 1": [-30, 39, 39, 45, 45, 51, 52, 56, 61, 61, 68, 68, 68, 70, 70, 71, 71, 71, 73, 74, 74, 74, 77, 77, 85, 92, 92, 93, 97, 98, 99, 101, 105, 107, 107, 107, 117, 126, 127, 129, 129, 142, 149, 149, 157, 157, 222, 222, 225, 225, 235, 235, 240, 261]}}, "density_of_states": {"bin_width_cm-1": 20, "percent_of_modes": [1, 5, 10, 24, 15, 12, 9, 6, 1, 0, 0, 11, 4, 0], "percent_imaginary": 0.7}, "mean_frequency_cm-1": null, "zero_point_energy_meV_per_atom": null, "vibrational_entropy_J_per_K_mol_atoms": null, "isochoric_heat_capacity_J_per_K_mol_atoms": null}, "ground_state": {"method": "r²SCAN+rVV10", "program": "our DFT code", "energy_above_hull_meV_per_atom": 0, "magnetic_order": "none"}, "notes_on_the_results": {"notes": ["There are imaginary modes at 2 of the 4 wavevectors that were calculated. The lowest calculated mode is 30i cm⁻¹ at the zone-boundary point q = (0, 0, 1). It has 41% of its kinetic energy on Ba, 34% on Cl and 25% on Se. Cl moves furthest. So the crystal would distort at 0 K, unless zero-point motion prevents it. Heat can make such a structure stable, which harmonic phonons can't show.", "The sums over the modes don't count as values, since they need every mode to be real. With every imaginary mode, which is 0.7% of all, taken as a real one of the same size, the sums over the zone give a mean frequency of 109 cm⁻¹, a zero-point energy of 20.2 meV per atom, and at 298 K an entropy of 45.4 and a heat capacity of 24.2 J/(K·mol of atoms). The lowest gap in the spectrum runs from 168 to 219 cm⁻¹."]}, "run_times": {"this_property": ["Our DFT code, r²SCAN+rVV10 single point (18 atoms, 4×4×4 k-mesh): 29 s on 4 vCPUs (AMD EPYC).", "Our DFT code, r²SCAN+rVV10 single point, 41 runs: from 19 s (18 atoms, 4×4×4 k-mesh) to 57 s (36 atoms, 32 k-points) on 16 vCPUs (AMD EPYC), summing to 28 min.", "Our DFT code, r²SCAN DFPT permittivity and Born charges with their ground state (18 atoms, 32 k-points, further k-points of its own for the field's response): 30 s on 16 vCPUs (AMD EPYC).", "phonopy, phonon spectrum and thermal properties from given force constants (18 atoms): 4 s on 4 vCPUs (AMD EPYC).", "phonopy, phonon density of states from given force constants (18 atoms): 4 s on 4 vCPUs (AMD EPYC).", "phonopy, phonon dispersion from given force constants (18 atoms): 2 s on 4 vCPUs (AMD EPYC).", "Together these used 7.5 vCPU-hours."]}}